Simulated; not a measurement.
{"formula": "C5H6Cl2HgI2N2", "space_group": "P-1", "property": "orbital make-up of the electronic states", "method": {"name": "r²SCAN+rVV10, with Löwdin's projections of the states", "program": "our DFT code", "known_error": "In our tests on 61 crystals, our DFT code and VASP agreed within 0.05 eV on a centre and 1 point on a share nine times in ten, but another choice of orbitals often changes a share by 10 to 60% of itself, and typically moves a centre by 0.1 eV, or by 0.3 for an early metal's d and 0.7 for a metal's p."}, "notes": ["Our DFT code projects the states on free atoms' orbitals, made orthogonal by Löwdin's method, and our own script averages over energy, so counts and shares are approximate.", "A shell's centre is the mean energy of the middle 80% of its filled states, over all its element's atoms, and its marks are the means around their 10% and 90% points. Its count includes its share of the bonds, so a formally empty shell has one too.", "Energies are from the valence-band top, and states are counted down to −12 eV, or −17 for Hg 5d. A shell may have gaps between its marks, so its centre is a mean and needn't be a level. Weight in a distant band can pull a mark far out, and the centre too.", "The shares of the highest filled and the lowest empty state are means over any states that are degenerate with them. Those within 0.3 eV can differ, since a flatter band nearby can outweigh that state.", "These states are calculated without spin–orbit coupling, which would split Hg 5d and I 5p.", "The remaining notes are on the crystal's structure and ground state.", "In a crystal of molecules, the gap in r²SCAN+rVV10 was typically 35 to 45% narrower than by G₀W₀ in our tests.", "With spin–orbit coupling a gap in r²SCAN+rVV10 is usually too narrow, so it needn't be nearer the real one than the gap without."], "caution": "Some of these results are doubtful; see the notes after them.", "values": {"filled_shells": {"Hg 5d": {"electrons_per_atom": 9.9, "centre_eV": -6.01, "lower_mark_eV": -6.9, "upper_mark_eV": -4.8}, "C 2p": {"electrons_per_atom": 2.7, "centre_eV": -5.64, "lower_mark_eV": -9.5, "upper_mark_eV": -1.4}, "N 2p": {"electrons_per_atom": 2.9, "centre_eV": -6.3, "lower_mark_eV": -10.6, "upper_mark_eV": -2.0}, "H 1s": {"electrons_per_atom": 0.6, "centre_eV": -5.53, "lower_mark_eV": -8.9, "upper_mark_eV": -3.3}, "I 5p": {"electrons_per_atom": 5.6, "centre_eV": -0.78, "lower_mark_eV": -2.7, "upper_mark_eV": -0.2}, "Cl 3p": {"electrons_per_atom": 5.0, "centre_eV": -4.17, "lower_mark_eV": -7.4, "upper_mark_eV": -2.1}}, "shares_within_0.3_eV_of_the_valence_band_top_percent": {"I 5p": 81, "C 2p": 9, "Cl 3p": 4, "Hg 5d": 2, "N 2p": 1, "the rest": 2}, "shares_within_0.3_eV_of_the_conduction_band_bottom_percent": {"I 5p": 20, "C 2p": 12, "N 2p": 3, "Cl 3p": 3, "Hg 5d": 2, "H 1s": 1, "the rest": 59}, "shares_of_the_highest_filled_state_percent": {"I 5p": 82, "C 2p": 6, "Hg 5d": 6, "Cl 3p": 1, "the rest": 5}, "shares_of_the_lowest_empty_state_percent": {"I 5p": 19, "C 2p": 9, "Cl 3p": 6, "Hg 5d": 2, "H 1s": 1, "N 2p": 1, "the rest": 62}}, "structure": {"cell": {"a": 6.959, "b": 8.599, "c": 11.004, "alpha": 66.56, "beta": 81.01, "gamma": 79.33}, "sites": [["Hg", "2i", 0.2407, 0.1464, 0.4935], ["C", "2i", 0.2105, 0.1233, 0.1808], ["C", "2i", 0.2536, 0.4325, 0.0694], ["C", "2i", 0.2608, 0.3168, 0.2896], ["C", "2i", 0.276, 0.558, 0.1099], ["C", "2i", 0.3091, 0.5739, 0.3278], ["N", "2i", 0.2447, 0.2848, 0.1814], ["N", "2i", 0.2806, 0.484, 0.2459], ["H", "2i", 0.0608, 0.134, 0.1575], ["H", "2i", 0.2011, 0.6881, 0.3084], ["H", "2i", 0.2317, 0.0246, 0.279], ["H", "2i", 0.2877, 0.4896, 0.4318], ["H", "2i", 0.3152, 0.091, 0.107], ["H", "2i", 0.4572, 0.6086, 0.3058], ["I", "2i", 0.2198, 0.1778, 0.7323], ["I", "2i", 0.2488, 0.7904, 0.5655], ["Cl", "2i", 0.2304, 0.4454, 0.9155], ["Cl", "2i", 0.2849, 0.7672, 0.0169]], "relaxed_in": "r²SCAN+rVV10", "starting_structure": "a measured one from the Crystallography Open Database"}, "ground_state": {"method": "r²SCAN+rVV10", "program": "our DFT code", "energy_above_hull_meV_per_atom": 312, "magnetic_order": "none"}, "notes_on_the_results": {"notes": ["What a shell has below the lowest energy that is counted, as in the 2s bands of N, O and F, is left out, so its count can be short. That limit may run through a band here, so the marks and centres of N 2p may depend on it.", "The rest of the states lies in shells that aren't named, such as most elements' outer s, or in no orbital, as between the atoms. At the conduction-band bottom it is so large that the named shells are a poor description. Most metals' empty p shells aren't projected on, so their neighbours' counts and shares take in part of that weight."]}, "run_times": {"this_property": ["Our DFT code, r²SCAN+rVV10 single point with density of states (36 atoms, 48 k-points, 336-point k-mesh for the density of states): 2.0 min on 16 vCPUs (AMD EPYC)."]}}